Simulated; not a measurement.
{"formula": "C6HOF5", "space_group": "P2_1/c", "property": "effective masses", "method": {"name": "r²SCAN+rVV10 without spin–orbit coupling or phonons, as the bare bands' conductivity masses, averaged over each edge's carriers at 300 K", "program": "The DFT code and BoltzTraP2 26.3.1"}, "notes": ["A carrier's mass is the harmonic mean over directions.", "The distance to the next band is the least at one k-point, among the states within 0.1 eV of the edge.", "Values are capped at 50 mₑ. A heavier mass is only rough, and the interpolation's noise can make it far too light.", "Coordinates of k are in the reciprocal axes of the conventional cell.", "The remaining notes are on the crystal's structure and ground state.", "In a crystal of molecules, the gap in r²SCAN+rVV10 was typically 35 to 45% narrower than by G₀W₀ in our tests."], "caution": "Some of these results are doubtful; see the notes after them.", "values": {"electron_mass_mₑ": 0.64, "electron_masses_by_direction_mₑ": {"at 4° from [101]": 0.58, "along b": 0.65, "at 17° from [10−1]": 0.71}, "electron_density_of_states_mass_mₑ": 0.64, "effective_density_of_conduction_states_at_300_K_per_cm3": 1.3e+19, "conduction_bottom_at": "Γ", "distance_to_the_next_conduction_band_eV": 0.81, "hole_mass_mₑ": 11, "hole_masses_by_direction_mₑ": {"along b": 4.5, "at 9° from the normal to the bc plane": 23, "at 9° from c": "over 50"}, "hole_density_of_states_mass_mₑ": 15, "effective_density_of_valence_states_at_300_K_per_cm3": 1.4e+21, "valence_top_at": "near k = (0, 0.44, 0)", "distance_to_the_next_valence_band_eV": 0.0}, "structure": {"cell": {"a": 12.47, "b": 4.64, "c": 9.961, "beta": 103.83}, "sites": [["C", "4e", 0.1355, 0.0291, 0.4466], ["C", "4e", 0.1733, 0.2159, 0.5563], ["C", "4e", 0.2067, 0.678, 0.917], ["C", "4e", 0.2813, 0.1954, 0.633], ["C", "4e", 0.3148, 0.6948, -0.0057], ["C", "4e", 0.3542, -0.0084, 0.6042], ["H", "4e", 0.4834, 0.143, 0.7334], ["O", "4e", 0.4601, 0.532, 0.1784], ["F", "4e", 0.0327, 0.0493, 0.3705], ["F", "4e", 0.1063, 0.0868, 0.0889], ["F", "4e", 0.1714, 0.6404, 0.3123], ["F", "4e", 0.3173, 0.1217, 0.2382], ["F", "4e", 0.3829, 0.609, 0.4611]], "relaxed_in": "r²SCAN+rVV10", "starting_structure": "a measured one from the Crystallography Open Database"}, "ground_state": {"method": "r²SCAN+rVV10", "program": "dft", "energy_above_hull_meV_per_atom": 333, "magnetic_order": "none"}, "notes_on_the_results": {"notes": ["Holes, whose edge lies at a point near k = (0, 0.44, 0): 4.53 mₑ along b, 23.3 at 9° from the normal to the bc plane and 280 at 9° from c, with a harmonic mean of 11.2. Their density-of-states mass, with all bands and valleys, is 14.7 mₑ. At the edge's own wavevector, the next band lies 0.02 eV lower. Among the states within 0.1 eV of the edge, that vertical distance falls to zero.", "The remaining notes are on the crystal's structure and ground state.", "Its volume ends 10% smaller than in the measured structure from which it began. The calculation leaves out thermal and zero-point expansion."], "on_the_method": {"known_error": "We have no test on crystals of molecules or on bands as narrow as its holes', whose masses depend strongly on the functional, and whose real carriers often hop as small polarons."}}, "run_times": {"this_property": ["r²SCAN+rVV10 single point with band energies, 6 runs (52 atoms, 18 k-points): from 14 s (bands at 1 k-point) to 2.2 min (bands at 223 k-points) on 16 vCPUs (Intel Xeon), summing to 8.5 min.", "BoltzTraP2, band interpolation and Boltzmann transport (52 atoms, 10 bands, 444 irreducible k-points): 6 s on 4 vCPUs (AMD EPYC).", "Together these used 2.3 vCPU-hours."]}}